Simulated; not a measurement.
{"formula": "Nb2Mn3Ge", "space_group": "P6_3/mmc", "property": "magnetic moments under pressure", "method": {"name": "r²SCAN, from cells of slightly less and more volume with the shape and atoms relaxed, at 0 K", "program": "dft", "known_error": "In our tests of r²SCAN on three strongly magnetic metals, the net moment's fall with pressure was within 12% of the measured one in two of them, but three times too small in YFe₂, and in 29 crystals whose d ln m/d ln V was 1 or more, another meta-GGA found no magnetic order in half, and typically differed by a factor of two in the rest."}, "notes": ["r²SCAN can give V, Cr or Mn moments that are too large, or that the real metal lacks, and may then make it far too soft. In one test, on ten metals in which a third or more of the atoms were of those elements and had at least 1 μB, three bulk moduli were 24 to 43% below the measured ones, and the rest within 18%.", "The remaining notes are on the crystal's structure and ground state.", "r²SCAN can give a metal moments that are too large, or that the real one lacks, and can choose the wrong order."], "caution": "The crystal's structure or ground state is in some doubt; see the notes after the results.", "values": {"log_moment_slope_with_log_volume": 1.76, "hydrostatic_bulk_modulus_GPa": 128}, "structure": {"cell": {"a": 4.981, "c": 8.208}, "sites": [["Nb", "4f", "1/3", "2/3", 0.0629], ["Mn", "6h", 0.828, 0.656, 0.25], ["Ge", "2a", 0, 0, 0]], "relaxed_in": "r²SCAN", "starting_structure": "a calculated one from the Alexandria database"}, "ground_state": {"method": "r²SCAN", "program": "dft", "energy_above_hull_meV_per_atom": 16, "magnetic_order": "antiferromagnetic"}, "notes_on_the_results": {"notes": ["With 2% less and more volume (steps of 0.02 in ln V), and the shape and atoms relaxed, in the same magnetic order, the pressure changes by +2.66 and −2.46 GPa, which is a bulk modulus of 128 GPa. Each 1% of volume changes a by 0.36% and c by 0.29%.", "The integral of the spin density's size, which is 1.67 μB per atom, changes by −3.63% when squeezed and by +3.40% when stretched, so d ln m/d ln V is 1.76.", "The remaining notes are on the crystal's structure and ground state.", "A non-collinear magnetic order, of which none was calculated, is likely to be lower.", "In its magnetic order, a distortion strains the crystal by up to 0.4% and shifts atoms by up to 0.08 Å, which is averaged out in the structure that is given."]}, "run_times": {"this_property": ["r²SCAN relaxation in a fixed cell, 7 runs (24 atoms, 240 k-points, spin-polarised): from 73 s (2 steps) to 2.5 min (6 steps) on 16 vCPUs (AMD EPYC), summing to 13 min."]}}